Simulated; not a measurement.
{"formula": "ZrGe2O6", "space_group": "C2/c", "property": "point defect", "of": {"defect": "Zr vacancy"}, "method": {"name": "r²SCAN supercell at one k-point, searched from several starting structures in PBEsol, corrected for its size, and set against HSE06's band edges", "program": "VASP 6.6.1, with our DFT code for the band edges and the permittivity, and pydefect 0.10.1 for the correction"}, "notes": ["Charges from +4 to −4 were calculated, in a supercell of 72 atoms whose images lie 10.2 Å apart. There, at one mean-value k-point, away from Γ, VASP relaxed 72 defect structures with PBEsol, and then, with r²SCAN, the best at each charge that the defect held. A relaxation stops, often at its first step in the second functional, once it is predicted to gain under 4 meV more in the first or 8 meV in the second, and that gain is counted. One that runs out of steps may have up to 50 meV left. The size correction (after Kumagai and Oba) uses a static permittivity of 7.7 to 9.5 by axis.", "Each charge's spin was chosen at a k-point that splits degenerate levels, and in PBEsol unless another came close there, so a higher one may be the true one. Only the nearest neighbours are listed, so longer bonds may be left out.", "The remaining notes are on the crystal's structure and ground state.", "The gap in r²SCAN is typically 20 to 30% too narrow, by our tests."], "caution": "Some of these results are doubtful; see the notes after them.", "structure": {"cell": {"a": 10.239, "b": 9.358, "c": 5.659, "beta": 109.38}, "sites": [["Zr", "4e", 0, 0.1094, 0.25], ["Ge", "8f", 0.2014, 0.4182, 0.2507], ["O", "8f", 0.1159, 0.0618, 0.6303], ["O", "8f", 0.1339, 0.492, 0.9538], ["O", "8f", 0.1455, 0.2426, 0.23]], "relaxed_in": "r²SCAN", "starting_structure": "a calculated one from the Alexandria database"}, "values": {"stable_charges": null, "transition_levels": null, "formation_energy_with_fermi_level_at_valence_band_top_eV": null, "formation_energy_with_fermi_level_in_mid_gap_eV": null}, "ground_state": {"method": "r²SCAN", "program": "our DFT code", "energy_above_hull_meV_per_atom": 69, "magnetic_order": "none"}, "notes_on_the_results": {"notes": ["The band edges are HSE06's, by our DFT code, 6.1 eV apart. Aligned by the mean electrostatic potential, HSE06's valence-band top lies 0.83 eV below r²SCAN's, and its conduction-band bottom 0.37 eV above r²SCAN's, whose gap is 4.86 eV with the supercell's settings. Unless it is said below, a deep level stays put while those edges move, so its depth changes by that edge's shift.", "The defect's levels aren't settled, since at a charge of +1 a run didn't finish or didn't settle, and at a charge of +4, +3 and +2 the whole cell rearranged. Started from the same rearrangement, the perfect supercell gains nothing that matters in PBEsol, so the rearrangement is the defect's own, and reaches too far for this cell.", "The study goes on without counting those runs of the defect, so none of the numbers below is settled. That leaves no calculated state at a charge of +1, though one there may be stable. It may lie far lower, so any formation energy below may be far too high, and any charge beyond those that were calculated is a guess. As the Fermi level rises through the gap, the defect's charge goes from 0 to −1, then −3, then −4. (0/−1) lies 2.81 eV above the valence-band top and 3.24 eV below the conduction-band bottom. (−1/−3) isn't settled: it comes out 3.03 eV above the valence-band top and 3.02 eV below the conduction-band bottom, but would move towards the trapped hole's level by as much as that one is too deep, divided by its change of charge. The crossing (−1/−4) doesn't depend on that, and lies 3.27 eV above the valence-band top. (−3/−4) lies 3.73 eV above the valence-band top and 2.32 eV below the conduction-band bottom: its hole traps itself on a pair of O that were 2.68 Å apart. That comes from the closed shell's own orbital, counted from the band edge, which avoids the self-interaction that spreads such a carrier. This level moves with that edge, so HSE06's shift is no part of its depth.", "At a charge of −4, its 6 nearest O (at first 1.97 to 2.23 Å away) move about 0.25 Å outwards. At a charge of −1, with one unpaired electron and 74% of the atoms' spin on one O, one O atom nearby moves 1.8 Å, and then has 1 O at 1.37 Å. At a charge of 0, with two unpaired electrons and 99% of the atoms' spin on two O, one O atom nearby moves 1.5 Å, and then has 1 O at 1.22 Å. At a charge of −3 the defect has the trapped hole. It is shared by two O, which close from 2.68 to 2.28 Å and hold 50% and 41% of its orbital. Another bond of 2.08 Å, between one Ge and one O, shortens by 0.20 Å.", "Formation energy, not settled: 6.06 eV with the Fermi level in mid-gap (6.28 eV at the valence-band top and −5.32 eV at the conduction-band bottom), under the conditions of growth that favour the defect most, with a chemical potential, counted from the element at 0 K, of −9.15 eV for Zr, in equilibrium with O₂ gas at 1000 K and 1 bar, solid GeO₂ from the Materials Project and solid ZrGeO₄ from the Materials Project. Under the conditions that favour it least, it costs 3.25 eV more. Where the energy is below zero, the defect would form until it had moved the Fermi level. These energies put the crystal 69 meV per atom above its competing phases of other formulas, so it is taken as level with them, which narrows the chemical potentials' range or fixes them.", "At a charge of −2 the defect can capture a hole from the valence-band top, which frees 3.11 eV. Its luminescence isn't settled, since its levels aren't, so these numbers are only for information. The atoms then move, by 14.0 amu^½ Å in mass-weighted distance, and give 1.66 eV to phonons, so the emission peaks at 1.45 eV. Of that relaxation, 0.20 eV is the correction for the cell's size, mostly for the ions' polarisation beyond it. The motion and its forces are only those within the cell. By the forces that set off that motion, the phonons' mean energy is 29 meV, and so the Huang–Rhys factor is 57. That makes the band 0.52 eV wide at half its height in the cold, and 0.72 eV at 300 K. The two states' parabolas cross 0.32 eV up, which is the classical barrier to capture without light. Any error in HSE06's gap passes into these energies. This capture is at the level (−1/−2), 3.11 eV above the valence-band top and 2.94 eV below the conduction-band bottom. That isn't among the levels above, since the state at a charge of −2 misses being stable by 0.07 eV where it comes nearest. In that state, one O atom nearby moves 1.1 Å, and then has 1 O at 1.49 Å, while one other O atom moves 1.1 Å.", "At a charge of +4, +3, +2, 0 and −2 at least one starting structure didn't settle, or rearranged the whole cell, and is left out. At a charge of −2 or above, the vacancy's holes can bond the anions around it in many ways. So further starting structures brought those anions together, or moved one towards the empty site. The most promising new structures, if any, were also relaxed in r²SCAN, and count where it finds them clearly lower. A still lower one isn't ruled out. At a charge of +2, r²SCAN's own state would be stable. It is left out, since this method can't put a further hole's energy on the same footing as the trapped first one's, so the defect may well turn positive.", "These further numbers aren't settled. States at a charge of +4, +3 and +2 aren't counted, since the whole cell rearranged. If they are counted, then by r²SCAN's own states, at +4, +3, +2, 0, −1, −2, −3 and −4, without the trapped one, (+4/+2) lies 1.02 eV above the valence-band top, (+2/0) lies 1.13 eV above the valence-band top and the uncounted state at a charge of +3 misses being stable by 0.31 eV."], "on_the_method": {"known_error": "This sort of defect wasn't checked systematically, but donors' levels deeper than 0.1 eV were 0.4 eV from measured ones on average, and anion vacancies' 0.6 eV; formation energies were 0.5 eV off for Schottky and Frenkel pairs, nearly all in halides, and a like calculation of neutral oxygen vacancies was 0.8 eV off."}}, "run_times": {"this_property": ["Our DFT code, r²SCAN single point (18 atoms, 36 k-points): 9 s on 4 vCPUs (AMD EPYC).", "Our DFT code, HSE06 single point with band energies (18 atoms, 24 k-points, bands at 1 k-point): 59 s on 16 vCPUs (AMD EPYC).", "Our DFT code, r²SCAN single point with band energies (18 atoms, 75 k-points, bands at 4 k-points): 16 s on 4 vCPUs (AMD EPYC).", "Our DFT code, r²SCAN DFPT Γ-point phonons, permittivity and Born charges with their ground state (18 atoms, 36 k-points, further k-points of its own for the field's response): 51 s on 16 vCPUs (AMD EPYC).", "pydefect, finite-size charge corrections, 82 runs: 2 to 6 s each on 4 vCPUs (AMD EPYC), summing to 3.7 min.", "Its runs, timed or not, include those on the perfect crystal, and any on an element, but not those behind its hull of competing phases."]}}